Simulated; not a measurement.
{"formula": "BaV4F12", "space_group": "I4/mmm", "property": "band gap", "method": {"name": "HSE06, without phonons or spin–orbit coupling", "program": "dft", "known_error": "In our tests HSE06 left no gap in two magnets that are measured to have one of about 1 eV or more."}, "notes": ["The calculation keeps the crystal's symmetry, so it could miss a gap that needs orbitals or charges to order, or atoms to pair.", "The remaining notes are on the crystal's structure and ground state.", "r²SCAN+U can choose the wrong magnetic order, or give one to a crystal that really has none.", "With a U, an order of the d orbitals can distort a crystal far more than it really does."], "caution": "Some of these results are doubtful; see the notes after them.", "values": {"band_gap_eV": 0.0, "sizes_of_the_largest_moments_within_atomic_spheres_μB": {"V": 1.91}}, "structure": {"cell": {"a": 8.061, "c": 7.958}, "sites": [["Ba", "2a", 0, 0, 0], ["V", "8f", 0.25, 0.25, 0.25], ["F", "8h", 0.2441, 0.2441, 0], ["F", "16n", 0, 0.2418, 0.2405]], "relaxed_in": "r²SCAN+U (U = 1 eV on V)", "starting_structure": "a calculated one from the Alexandria database"}, "ground_state": {"method": "r²SCAN+U", "program": "dft", "energy_above_hull_meV_per_atom": 35, "band_gap_eV": 0.0, "magnetic_order": "antiferromagnetic"}, "notes_on_the_results": {"notes": ["Those differ slightly, which adds to the error of any difference between the runs, and can by itself fail a check.", "The bands touch, cross or nearly do, so any gap is under 0.05 eV.", "The band edges aren't followed once the gap has closed, so how far the bands overlap or have crossed is unknown.", "The remaining notes are on the crystal's structure and ground state.", "The crystal's relaxation began in space group Fmmm with 17 atoms in the primitive cell, and ended within 0.03 Å of the higher symmetry of space group I4/mmm.", "The crystal comes out as a metal with its U, which suits insulators: a U favours moments, and an order of charges or orbitals that would open a gap can be missed."]}, "run_times": {"this_property": ["HSE06 single point, 2 runs (17 atoms, 4×4×4 k-mesh, spin-polarised): 48 to 68 s each on 16 vCPUs (AMD EPYC).", "PBEsol+U single point (17 atoms, 16 k-points, spin-polarised): 17 s on 4 vCPUs (AMD EPYC).", "PBEsol+U search for the lowest filling of the orbitals (17 atoms, 16 k-points, spin-polarised, light settings): 3.0 min on 4 vCPUs (AMD EPYC).", "PBEsol+U single point, 5 runs (17 atoms, 16 k-points, spin-polarised): 8 to 21 s each on 4 vCPUs (AMD EPYC), summing to 78 s.", "Together these used 49 vCPU-minutes."]}}